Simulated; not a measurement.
{"formula": "CsRuH2Cl8", "space_group": "C2/m", "property": "altermagnetism and spin splitting", "method": {"name": "r²SCAN+rVV10", "program": "dft", "known_error": "Its classing of a given order agreed with a second analysis for all 137 antiferromagnets in our tests, so it is as sure as the calculated order and structure."}, "notes": ["These values belong to the calculated collinear order, which may well not be the real one, and another order would have others.", "In the calculated order, spins are opposed in half of the Ru–Ru pairs at 6.22 Å and in all at 6.72 Å. The real crystal's pattern can be another.", "The remaining notes are on the crystal's structure and ground state.", "Without a U, the gap in r²SCAN+rVV10 of a compound with moments on an open d shell can be several times too narrow.", "r²SCAN+rVV10 can choose the wrong magnetic order, or give one to a crystal that really has none."], "caution": "The crystal's structure or ground state is in some doubt; see the notes after the results.", "structure": {"cell": {"a": 10.468, "b": 6.725, "c": 9.126, "beta": 105.61}, "sites": [["Cs", "2a", 0, 0, 0], ["Ru", "2c", 0, 0, 0.5], ["H", "4i", 0.2882, 0, 0.7662], ["Cl", "4i", 0.2252, 0, 0.5224], ["Cl", "4i", 0.3274, 0, 0.9159], ["Cl", "8j", 0.0307, 0.2448, 0.6827]], "relaxed_in": "r²SCAN+rVV10", "starting_structure": "a calculated one from the Alexandria database"}, "values": {"is_altermagnet": false, "largest_spin_moment_within_a_sphere_μB": 1.75}, "ground_state": {"method": "r²SCAN+rVV10", "program": "dft", "energy_above_hull_meV_per_atom": 17, "magnetic_order": "antiferromagnetic"}, "notes_on_the_results": {"notes": ["It isn't an altermagnet, since a translation takes one spin's atoms to the other's, which makes the two spins' bands the same at every k-point. None of the orders that were searched is one.", "The remaining notes are on the crystal's structure and ground state.", "A non-collinear magnetic order, of which none was calculated, is likely to be lower.", "The ground state leaves out spin–orbit coupling, which is strong on Ru, and can change or remove the moments, and with them the order and any gap."]}}